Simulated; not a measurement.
{"material": "amorphous Ge₂₈Se₆₂S₁₀", "family": "infrared chalcogenide glasses", "design": {"base": "Se", "second": "Ge", "second_percent": 28, "third": "S", "third_percent": 10, "fourth": null, "fourth_percent": 0}, "nominal_atomic_percent": {"Ge": 28.0, "S": 10.0, "Se": 62.0}, "method": "A learned potential (a NEP) cooled 6 melts of about 100 atoms (starting temperature 1200 K) at 0.7 K/ps, under 0.3 GPa, and another, PET-MAD, annealed them. r²SCAN+rVV10 then relaxed each glass's atoms and volume at 0 K. The melts were cooled under a load, which was chosen to bring six trial glasses near their measured densities. So fast a quench leaves more disorder than a real glass has, and the composition may really crystallise or unmix. VASP then calculated the cells in r²SCAN+rVV10 at one k-point, without spin. A learned potential proposes how the ions follow a strain or a field, and directions in which it slides are pinned. That can leave one cell's modulus a fifth too high. The moduli are Voigt's averages, an upper bound. Neighbours are counted within 0.4 Å of the sum of their covalent radii but not across four-membered rings, and their means are over the atoms. The mean bond length averages each kind of bond's median. The formation energy is from the elements' crystals and molecules, with no correction. The electrons' responses are plain r²SCAN's. The spectrum is of independent electrons on a finer mesh, with the empty bands raised by HSE06's shift. Tauc's line is fitted where α is 100,000 to 400,000 per cm. The index is at 1550 nm, from that spectrum alone. The index leaves out the defects' absorption, below the Tauc gap or under 0.25 eV in r²SCAN. A nearly gapless cell's index can be a fifth from the others'.", "check_against_measurements": {"summary": "Against measurements on chalcogenide films and glasses, this method's mean error, and its root-mean-square error in a change, were: density 3% low and 4% (32 cases, and 1 with no value); Young's modulus 14% low and 20% (32 cases); index 7% high and 11% (18 cases); dielectric constant κ 4% high and 24% (8 cases, and 2 with no value); Tauc gap 22% low and 29% (27 cases). Over amorphous materials of all sorts, they were 1% high and 2% for 50 bond lengths, and 1% high and 13% for 53 coordination numbers. Between like materials the Tauc gap did no better than predicting no change. There were too few cases to judge dielectric constant κ. No formation energy or thermal conductivity was compared.", "properties": {"density": {"bar": "met", "least_change_taken_as_resolved": "10%"}, "Young's modulus": {"bar": "missed, with an error in a change of 20%, against a bar of 13% and 44% for predicting no change", "least_change_taken_as_resolved": "22%"}, "refractive index": {"bar": "missed, with an error in a change of 11%, against a bar of 3.5% and 22% for predicting no change", "least_change_taken_as_resolved": "13%"}, "mean bond length": {"bar": "missed, with an error in a change of 2.7% among films, against a bar of 2% and 22% for predicting no change", "least_change_taken_as_resolved": "4%"}, "mean coordination number": {"bar": "missed, with an error in a change of 13% (15% among films), against a bar of 10% and 69% for predicting no change", "least_change_taken_as_resolved": "17%"}}, "failed": {"Tauc gap, between like materials": "an error in a change of 29%, against a bar of 9% and 24% for predicting no change"}}, "remarks": ["Tauc's line is fitted to the cells' mean r²SCAN spectrum of independent electrons, raised by that much, where α is 100,000 to 400,000 cm⁻¹."], "density_g_per_cm3": {"mean": 3.911, "standard_error": 0.045, "cells": 6}, "youngs_modulus_gpa": {"mean": 13.395, "standard_error": 0.654, "cells": 6}, "refractive_index": {"mean": 2.328, "standard_error": 0.024, "cells": 4}, "static_dielectric_constant": {"mean": 6.999, "standard_error": 0.225, "cells": 4}, "tauc_gap_ev": {"mean": 1.835, "standard_error": 0.11, "cells": 4}, "mean_coordination": {"mean": 2.557, "standard_error": 0.003, "cells": 6}, "mean_bond_length_angstrom": {"mean": 2.355, "standard_error": 0.001, "cells": 6}, "formation_energy_ev_per_atom": {"mean": -0.179, "standard_error": 0.005, "cells": 6}, "neighbours": {"Ge": {"S": {"number": 0.685, "median_distance_angstrom": 2.237}, "Se": {"number": 3.286, "median_distance_angstrom": 2.381}}, "S": {"Ge": {"number": 1.917, "median_distance_angstrom": 2.237}, "Se": {"number": 0.083, "median_distance_angstrom": 2.212}}, "Se": {"Ge": {"number": 1.484, "median_distance_angstrom": 2.381}, "Se": {"number": 0.505, "median_distance_angstrom": 2.35}}}, "spectrum": {"note": "Near and below the gap it includes the defect states that so fast a quench leaves.", "photon_energy_ev": [0.8, 1.3, 1.8, 2.3, 2.8, 3.3, 3.8, 4.3, 4.8], "epsilon_2": [0.0, 0.002, 0.079, 0.34, 2.172, 3.992, 4.993, 4.627, 4.831]}, "notes_on_the_results": {"remarks": ["HSE06's highest filled and lowest empty levels at Γ, which may be a defect's, lie 2.01, 2.26, 2.35, 1.33 eV apart in the cells. It puts the six levels on each side of the gap 0.64 eV further apart, on average, than r²SCAN does.", "The cells' own indices are 2.292, 2.398, 2.303, 2.317, and those cells' mean density is 3.879 g/cm³."]}, "run_times": ["melt and quench on a learned NEP in LAMMPS, and an anneal on PET-MAD-S 1.6, 6 runs (100 atoms): 1,118 to 1,173 s each on 4 vCPUs (AMD EPYC).", "r²SCAN+rVV10 relaxation in VASP, 6 runs (100 atoms): 340 to 1,731 s each on 16 vCPUs (AMD EPYC, Intel Xeon).", "r²SCAN response to a field in VASP, 4 runs (100 atoms): 1,503 to 2,465 s each on 16 vCPUs (AMD EPYC).", "r²SCAN+rVV10 force constants in VASP, 4 runs (100 atoms): 532 to 668 s each on 16 vCPUs (AMD EPYC).", "r²SCAN+rVV10 elastic constants in VASP, 6 runs (100 atoms): 816 to 2,507 s each on 16 vCPUs (AMD EPYC, Intel Xeon).", "HSE06 levels in VASP, 4 runs (100 atoms): 161 to 336 s each on 16 vCPUs (AMD EPYC).", "r²SCAN optical spectrum in VASP, 4 runs (100 atoms): 415 to 795 s each on 16 vCPUs (AMD EPYC, Intel Xeon)."]}